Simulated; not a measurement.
{"formula": "Yb2Cu3(TeO3)4Cl4", "space_group": "P-1", "property": "a calculation that gave no result", "of": {"calculation": "the spins' linear response", "settings": {"transition": "Néel", "functional": "r2SCAN"}}, "method": {"name": "the spins' linear response, for the crystal as relaxed in r²SCAN+U+rVV10 (U = 3 eV on Cu)", "program": "dft"}, "notes": ["The remaining notes are on the crystal's structure and ground state.", "r²SCAN binds trivalent Yb too weakly, by about 0.6 eV for each Yb atom beyond its usual error, and divalent YbCl₂ by 0.4, in our tests against measurement. It also puts Yb's filled 4f levels too high, which narrows the gap of a compound of divalent Yb or closes it.", "Beside the open 4f shell of trivalent Ce, Eu or Yb, the gap in r²SCAN+U+rVV10 usually opens at the 4f levels, and was 4 to 8 times too narrow in our tests on five oxides.", "r²SCAN+U+rVV10 can choose the wrong magnetic order, or give one to a crystal that really has none."], "structure": {"cell": {"a": 5.433, "b": 8.098, "c": 9.118, "alpha": 82.61, "beta": 91.68, "gamma": 77.81}, "sites": [["Yb", "2i", 0.3066, 0.3297, 0.0082], ["Cu", "1a", 0, 0, 0], ["Cu", "2i", 0.3983, 0.0929, 0.7031], ["Te", "2i", 0.1774, 0.6776, 0.2482], ["Te", "2i", 0.1923, 0.7354, 0.7441], ["Cl", "2i", 0.2405, 0.9599, 0.4175], ["Cl", "2i", 0.2699, 0.3537, 0.5616], ["O", "2i", 0.0311, 0.1824, 0.1133], ["O", "2i", 0.0678, 0.5221, 0.1354], ["O", "2i", 0.1227, 0.1551, 0.835], ["O", "2i", 0.3677, 0.7923, 0.1163], ["O", "2i", 0.4068, 0.551, 0.8642], ["O", "2i", 0.4392, 0.8575, 0.7898]], "relaxed_in": "r²SCAN+U+rVV10 (U = 3 eV on Cu)", "starting_structure": "a calculated one from the Materials Project"}, "ground_state": {"method": "r²SCAN+U+rVV10", "program": "dft", "energy_above_hull_meV_per_atom": 0, "magnetic_order": "antiferromagnetic"}, "notes_on_the_results": {"notes": ["The calculation in r²SCAN gave no ordering temperature. The response leaves out the U with which the crystal was relaxed. In this calculation the order doesn't hold, since some of its spins turn over or die, so there are no values.", "The remaining notes are on the crystal's structure and ground state.", "One compound that might be among its lowest competing phases, Yb₃Cu₃(TeO₃)₄Cl₆ (from the Materials Project, space group P2/c, with 56 atoms in its primitive cell), went uncalculated, so the energy above the hull may be too low."]}, "run_times": {"this_calculation": ["r²SCAN single point (50 atoms, 24 k-points, spin-polarised, light settings): 9.4 min on 32 vCPUs (AMD EPYC)."]}}